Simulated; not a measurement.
{"formula": "V2CrGe", "space_group": "P4_2/mmc", "property": "surface energy and work function", "of": {"face": "(1 0 0)", "terminations": ["Cr2Ge, with V at 1.19 Å beneath it as cut", "V, with V2Ge at 1.16 Å beneath it as cut"]}, "method": {"name": "r²SCAN on a slab", "program": "dft", "known_error": "In our r²SCAN tests on four faces of Fe and Ni, work functions were 0.25 to 1.0 eV too low, and Fe's mean surface energy matched measurement; other magnets' are untested."}, "notes": ["The slab was started in the crystal's magnetic order, and no other was tried at the face.", "The surface stress is rough: in our test on one face of a metal, it went from 0.8 to 1.9 N/m with the mesh and the thickness.", "The moments are sizes, for each element's outermost atoms, however deep those lie. Each is within a sphere whose radius is about 0.4 of its atom's shortest bond, so a change in that bond at the face changes the value by that alone.", "The slab's two sides differ, so its energy and stress are their means, and any pair of numbers is in the order of the terminations.", "The slab is bare and stoichiometric. A learned potential (PET-OMat) chose its cut and starting positions, from which r²SCAN relaxed it, with its middle held. A reconstruction may have been missed, and no other thickness was tried.", "The remaining notes are on the crystal's structure and ground state.", "r²SCAN puts the magnetic metals Cr, Fe and Co too low in energy beside many of their compounds, so one that has been made can seem unstable, most of all where that element is among its competing phases.", "r²SCAN can give a metal moments that are too large, or that the real one lacks, and can choose the wrong order."], "values": {"mean_surface_energy_J_per_m2": 2.27, "work_function_eV": [4.59, 3.61], "mean_tensile_surface_stress_averaged_over_directions_N_per_m": 1.6, "outer_atoms_move_out_from_slab_middle_A": [{"Cr": -0.07, "Ge": 0.06}, {"V": 0.04}], "moment_within_spheres_of_topmost_atoms_μB": [{"Cr": 2.75}, {"Cr": 1.85}], "their_moment_within_spheres_in_the_crystal_μB": [{"Cr": 1.82}, {"Cr": 1.82}]}, "structure": {"cell": {"a": 4.698, "c": 4.699}, "sites": [["V", "4j", 0.247, 0, 0], ["Cr", "2f", 0.5, 0.5, 0.25], ["Ge", "2c", 0, 0.5, 0]], "relaxed_in": "r²SCAN", "starting_structure": "a calculated one from the Open Quantum Materials Database", "slab": {"atoms": 48, "thickness_A": 14.1, "surface_cell": {"a": 4.7, "b": 9.4, "gamma": 90.0}}}, "ground_state": {"method": "r²SCAN", "program": "dft", "energy_above_hull_meV_per_atom": 19, "magnetic_order": "antiferromagnetic"}, "notes_on_the_results": {"notes": ["The cut breaks 36.2 V–Cr (2.88 Å), 18.1 V–Ge (2.62 to 2.63 Å), 9.1 Cr–Ge (2.63 Å) and 4.5 V–V (2.38 Å) bonds per nm², for the two new faces together.", "Another cut of this face gives 2.3 J/m², as the mean of its two sides."]}, "run_times": {"this_property": ["The learned potential PET-OMat, first guess at the structure, which DFT may not use (16 atoms): 13 s on 4 vCPUs (AMD EPYC).", "The learned potential PET-OMat, screening and relaxations of candidate slabs, 3 runs (at most 96 atoms): from 58 s (1 face) to 4.3 min (10 faces) on 16 vCPUs (AMD EPYC), summing to 6.7 min.", "r²SCAN relaxation in a fixed cell, 6 runs (spin-polarised, cell with vacuum): from 4.4 min (48 atoms, 36 k-points, 6 steps) to 20 min (64 atoms, 25 k-points, 9 steps) on 16 vCPUs (Intel Xeon), summing to 61 min.", "r²SCAN single point, 9 runs (spin-polarised): from 40 s (16 atoms, 1,134 k-points) to 12 min (64 atoms, 49 k-points, cell with vacuum) on 16 vCPUs, summing to 45 min.", "Together these used 30 vCPU-hours.", "These runs were for 6 cuts of its faces together."]}}